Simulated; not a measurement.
{"formula": "AgScSnS3", "space_group": "Pnma", "property": "effective masses", "method": {"name": "r²SCAN without spin–orbit coupling or phonons, as the bare bands' conductivity masses, averaged over each edge's carriers at 300 K", "program": "The DFT code and BoltzTraP2 26.3.1", "known_error": "In our tests against HSE06 with spin–orbit coupling, r²SCAN's mean masses were 8% off for the electrons of 12 semiconductors and 13% off for the holes of nine, which were mostly too light."}, "notes": ["A carrier's mass is the harmonic mean over directions.", "The distance to the next band is the least at one k-point, among the states within 0.1 eV of the edge.", "The remaining notes are on the crystal's structure and ground state.", "r²SCAN puts Cu's and Ag's filled d levels too high, so such a compound's gap is typically 0.6 to 1.1 eV too narrow, and can close."], "structure": {"cell": {"a": 12.917, "b": 3.841, "c": 10.905}, "sites": [["Ag", "4c", 0.0428, 0.25, 0.08], ["Sc", "4c", 0.4908, 0.25, 0.855], ["Sn", "4c", 0.267, 0.25, 0.4561], ["S", "4c", 0.1042, 0.25, 0.8541], ["S", "4c", 0.1307, 0.25, 0.2806], ["S", "4c", 0.3938, 0.25, 0.0589]], "relaxed_in": "r²SCAN", "starting_structure": "a calculated one from the Open Quantum Materials Database"}, "values": {"electron_mass_mₑ": 1.1, "electron_masses_by_direction_mₑ": {"along c": 0.87, "along b": 1.0, "along a": 1.4}, "electron_density_of_states_mass_mₑ": 1.2, "effective_density_of_conduction_states_at_300_K_per_cm3": 3.3e+19, "conduction_bottom_at": "Γ", "distance_to_the_next_conduction_band_eV": 0.06, "hole_mass_mₑ": 1.1, "hole_masses_by_direction_mₑ": {"along b": 0.83, "along a": 1.1, "along c": 1.7}, "hole_density_of_states_mass_mₑ": 1.0, "effective_density_of_valence_states_at_300_K_per_cm3": 2.6e+19, "valence_top_at": "Γ", "distance_to_the_next_valence_band_eV": 0.03}, "ground_state": {"method": "r²SCAN", "program": "dft", "energy_above_hull_meV_per_atom": 71, "magnetic_order": "none"}, "run_times": {"this_property": ["r²SCAN single point with band energies, 6 runs (24 atoms, 20 k-points): from 16 s (bands at 28 k-points) to 79 s (bands at 320 k-points) on 16 vCPUs, summing to 3.4 min.", "BoltzTraP2, band interpolation and Boltzmann transport (24 atoms, 12 bands, 530 irreducible k-points): 7 s on 4 vCPUs (AMD EPYC).", "Together these used 55 vCPU-minutes."]}}